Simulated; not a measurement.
{"formula": "Fe2Nb2O7", "space_group": "C2/m", "property": "refractive index and optical absorption", "method": {"name": "r²SCAN+U by independent particles, moved to HSE06's gap, without excitons, local fields, phonons or spin–orbit coupling", "program": "dft", "known_error": "We have no test on magnets, and in our tests on 54 other crystals with direct gaps over 1.2 eV, it missed the refractive index measured below the gap by 3% on average."}, "notes": ["In a magnet one shift for all transitions is crude, and those within an ion's own shell, which colour many such crystals, are missing.", "The onsets share the error of HSE06's gap. In our tests on 44 magnetic insulators of 3d metals, HSE06 missed the measured gap, mostly an edge of absorption, by 0.7 eV on average, and was usually too wide.", "The remaining notes are on the crystal's structure and ground state.", "In our tests on oxides, the gap in r²SCAN with a U missed measured ones by 0.5 eV on average, and was about as often too wide as too narrow.", "r²SCAN+U can choose the wrong magnetic order, or give one to a crystal that really has none."], "caution": "The crystal's structure or ground state is in some doubt; see the notes after the results.", "structure": {"cell": {"a": 6.61, "b": 8.908, "c": 5.254, "beta": 100.19}, "sites": [["Fe", "4g", 0, 0.3086, 0], ["Nb", "4i", 0.2572, 0, 0.3918], ["O", "2c", 0, 0, 0.5], ["O", "4i", 0.4336, 0, 0.7234], ["O", "8j", 0.2322, 0.1737, 0.1992]], "relaxed_in": "r²SCAN+U (U = 2.5 eV on Fe)", "starting_structure": "a calculated one from the Open Quantum Materials Database"}, "values": {"refractive_index_at_long_wavelengths": 2.06, "electronic_permittivity": 4.26, "refractive_index_at_589_nm": 2.14, "refractive_index_at_589_nm_by_polarisation": {"at 9° from a": 2.08, "nearly perpendicular to the ab plane": 2.16, "along b": 2.18}, "birefringence_at_long_wavelengths": 0.077, "birefringence_at_589_nm": 0.101, "abbe_number": null, "onset_of_direct_absorption_at_1_per_μm_eV": 2.63, "onset_above_band_gap_eV": 0.21, "onset_of_direct_absorption_at_10_per_μm_eV": 4.18, "direct_absorption_at_589_nm_per_μm": 0, "efficiency_of_an_ideal_solar_cell_0.5_μm_thick_by_direct_absorption_percent": 7.7}, "ground_state": {"method": "r²SCAN+U", "program": "dft", "energy_above_hull_meV_per_atom": 62, "magnetic_order": "antiferromagnetic"}, "notes_on_the_results": {"notes": ["Every transition is moved up by 0.52 eV, which makes the least direct gap 2.44 eV, as in HSE06. That is also its band gap, to within 0.02 eV.", "The transition across r²SCAN+U's least direct gap is forbidden or nearly so: its Kane energy 2|p|²/m is under 0.01 eV. No transition at that point up to 3.0 eV higher has a mean Kane energy of 1 eV.", "Some polarisation reaches 1 per μm at 2.56 eV, and at 2.81 eV all of them do, a spread of 0.25 eV. The first polarisation lies along b and the last at 20° from a, 90° apart.", "Up to 9 eV, the mean ε₂, smoothed by 0.1 eV, has peaks of 0.49 at 3.0 eV, 2.3 at 4.5 eV and 4.2 at 6.0 eV.", "The mean index rises by 0.0990 from 656 to 486 nm, for an Abbe number of 11.5, which doesn't count, since the crystal absorbs at or near those wavelengths.", "Sunlight (AM1.5G) offers 7.2 mA/cm² above the band gap of 2.43 eV, of which a film 500 nm thick on a mirror, with no reflection at its front, absorbs 4.0. With only the radiative loss of a perfect absorber with that gap, a film's efficiency would be 7.7%.", "The remaining notes are on the crystal's structure and ground state.", "The lowest calculated mixture of competing phases rests on the fitted energy of Fe, with which that metal's compounds are usually off by 0.1 eV for each of its atoms, and seldom by over 0.3. Alloys and other metal-rich compounds of Fe are left out in r²SCAN+U, and one of them might lower the mixture."]}, "run_times": {"this_property": ["HSE06 single point with band energies (22 atoms, 30 k-points, bands at 5 k-points, spin-polarised): 46 s on 16 vCPUs (AMD EPYC).", "r²SCAN+U single point with independent-particle optics (22 atoms, 144 k-points, 72-point k-mesh for the optics, 206 bands, k·p interpolation between the k-points, spin-polarised): 98 s on 16 vCPUs (AMD EPYC).", "r²SCAN+U single point with independent-particle optics (22 atoms, 144 k-points, 1 k-point for the optics, 72 empty bands, spin-polarised): 54 s on 16 vCPUs (AMD EPYC).", "Together these used 53 vCPU-minutes."]}}